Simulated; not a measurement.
{"formula": "FeVSe4", "space_group": "Cm", "property": "magnetic moments under pressure", "method": {"name": "r²SCAN+rVV10, from cells of slightly less and more volume with the shape and atoms relaxed, at 0 K", "program": "dft", "known_error": "In our tests of r²SCAN on three strongly magnetic metals, the net moment's fall with pressure was within 12% of the measured one in two of them, but three times too small in YFe₂, and in 29 crystals whose d ln m/d ln V was 1 or more, another meta-GGA found no magnetic order in half, and typically differed by a factor of two in the rest."}, "notes": ["Its molecules, chains or layers are only weakly bound to one another, so the modulus, and any slope per GPa, is rough.", "The remaining notes are on the crystal's structure and ground state.", "Without a U, r²SCAN+rVV10 can turn an insulating sulfide or selenide with moments into a metal, as r²SCAN did GaV₄S₈ in our tests, though most such metals had no gap in HSE06 either.", "r²SCAN+rVV10 can give a metal moments that are too large, or that the real one lacks, and can choose the wrong order."], "caution": "The crystal's structure or ground state is in some doubt; see the notes after the results.", "values": {"log_moment_slope_with_log_volume": 1.36, "hydrostatic_bulk_modulus_GPa": 29.5}, "structure": {"cell": {"a": 12.999, "b": 3.359, "c": 5.803, "beta": 112.02}, "sites": [["Fe", "2a", 0, 0, 0], ["V", "2a", 0.4899, 0, 0.5878], ["Se", "2a", 0.1, 0, 0.4524], ["Se", "2a", 0.3926, 0, 0.1125], ["Se", "2a", 0.6322, 0, 0.987], ["Se", "2a", 0.8555, 0, 0.5949]], "relaxed_in": "r²SCAN+rVV10", "starting_structure": "a guess, made by putting other elements into another crystal's structure, and relaxing or resizing it with learned potentials"}, "ground_state": {"method": "r²SCAN+rVV10", "program": "dft", "energy_above_hull_meV_per_atom": 45, "magnetic_order": "ferrimagnetic", "kind_of_order_is_decided_in_this_method": false}, "notes_on_the_results": {"notes": ["With 2% less and more volume (steps of 0.02 in ln V), and the shape and atoms relaxed, in the same magnetic order, the pressure changes by +0.67 and −0.51 GPa, which is a bulk modulus of 29.5 GPa. Each 1% of volume changes a by 0.69%, b by 0.03% and c by 0.10%, and the angles too.", "The integral of the spin density's size, which is 0.54 μB per atom, changes by −2.75% when squeezed and by +2.70% when stretched, so d ln m/d ln V is 1.36. The net moment changes by +0.015 and −0.010 μB per formula unit.", "The remaining notes are on the crystal's structure and ground state.", "The magnetic order is undecided, since the lowest states are too close to rank with confidence."]}, "run_times": {"this_property": ["r²SCAN+rVV10 relaxation in a fixed cell, 9 runs (6 atoms, 800 k-points, spin-polarised): from 46 s (3 steps) to 1.9 min (5 steps) on 16 vCPUs (AMD EPYC), summing to 11 min."]}}